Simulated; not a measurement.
{"formula": "ZrTi2Te4", "space_group": "C2/m", "property": "magnetic ground state among collinear orders", "method": {"name": "r²SCAN+rVV10", "program": "dft", "known_error": "On metals with no moment on V to Ni or in an f shell in our tests, it told rightly whether a magnet has a net moment or is an antiferromagnet in 4 of 7, gave moments to 7 of 18 that have no magnetic order, and made weak magnets' moments several times too large. Its competing phases and elements may have used any of our builds. Put on one zero, their energies agreed within 0.13 meV per atom in nine of ten, but about one magnetic run in fifty ended in another state."}, "notes": ["The moments are spins alone, and a site's is that within a sphere whose radius is about 0.4 of its atom's shortest bond.", "A label such as Te1 counts that element's sites, in the structure's order.", "The values with spin–orbit coupling rest on a further run, with no atom moved and the spins started along c. All the others leave it out.", "The polarisation is averaged over about 0.1 eV.", "r²SCAN+rVV10 can give a metal moments that are too large, or that the real one lacks, and can choose the wrong order."], "caution": "Some of these results are doubtful; see the notes after them.", "structure": {"cell": {"a": 14.716, "b": 3.922, "c": 7.135, "beta": 119}, "sites": [["Zr", "2a", 0, 0, 0], ["Ti", "4i", 0.2458, 0, 0.2934], ["Te", "4i", 0.1136, 0, 0.4624], ["Te", "4i", 0.3611, 0, 0.0367]], "relaxed_in": "r²SCAN+rVV10", "starting_structure": "a calculated one from the Alexandria database"}, "values": {"magnetic_order": "ferromagnetic", "kind_of_order_is_decided_in_this_method": true, "net_moment_μB_per_formula_unit": 1.62, "magnetisation_T": 0.11, "site_moments_μB": {"Zr": -0.17, "Ti": 0.8, "Te1": -0.04}, "spin_polarisation_at_fermi_level_percent": 16, "with_spin_orbit": {"sizes_of_spin_moments_μB": {"Zr": 0.17, "Ti": 0.8}, "net_spin_moment_μB_per_formula_unit": 1.63}, "without_it_on_the_same_k_points": {"sizes_of_spin_moments_μB": {"Zr": 0.17, "Ti": 0.8}, "net_spin_moment_μB_per_formula_unit": 1.62}, "list_of_orders": [{"order": "parallel spins", "energy_meV_per_magnetic_atom": 0}, {"order": "spins opposed in none of the Ti–Ti pairs at 3.49 Å, all at 4.68 Å, none at 6.36 Å and all at 6.58 Å", "energy_meV_per_magnetic_atom": 11.4}, {"order": "spins opposed in none of the Ti–Ti pairs at 3.49 Å, none at 4.68 Å, half at 6.36 Å and half at 6.58 Å", "energy_meV_per_magnetic_atom": 15.2}, {"order": "spins opposed in half of the Ti–Ti pairs at 3.49 Å, half at 4.68 Å, all at 6.36 Å and none at 6.58 Å", "energy_meV_per_magnetic_atom": 25}, {"order": "spins opposed in all of the Ti–Ti pairs at 3.49 Å, none at 4.68 Å, all at 6.36 Å and none at 6.58 Å", "energy_meV_per_magnetic_atom": 40}]}, "ground_state": {"method": "r²SCAN+rVV10", "program": "dft", "energy_above_hull_meV_per_atom": 21}, "notes_on_the_results": {"notes": ["By their coarse meshes of k-points, the list's energies can be several meV off.", "This is the lowest state found from 14 collinear starts. The list's distances and energies, per Ti, are from rougher runs with fewer k-points, on the structure relaxed from parallel spins. With the full k-points, and relaxed only where that promised a gain, the best other state lies 11.3 meV per Ti higher. The list leaves out further states, from +29 up."]}}